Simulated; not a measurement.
{"formula": "Ga1.875Sb0.125O3", "space_group": "C2/m", "property": "random alloy", "of": {"alloy": "(Ga1-xSbx)2O3", "x": 0.062}, "method": {"name": "r²SCAN on a special quasirandom cell of 120 atoms, at 0 K and without the entropy of mixing; the gap is HSE06's without spin–orbit coupling, self-consistent on one k-point, plus what a dense mesh adds in the end members, and with degenerate band edges averaged", "program": "The DFT code, and icet 4.0 for the arrangement", "known_error": "In our tests on 31 oxides and halides of Zn, Cd, Ga, In, Ge, Sn or Sb, HSE06's gap was nearly always narrower than the measured one, by 0.55 eV on average."}, "notes": ["In our tests two codes' mixing energies differed by up to 1.3 meV per atom, which here would be 0.06 eV in the interaction parameter.", "The cell holds only 3 Sb atoms, so it is a rough stand-in for a random alloy.", "The distances are means over each shared site's 4 or 6 nearest atoms.", "Sb could take 2 kinds of site, and which it prefers wasn't sought.", "The formation energy is relative to α-Ga, rhombohedral Sb and O₂ molecules."], "values": {"band_gap_eV": 2.23, "band_gap_with_spin_orbit_eV": 2.23, "gap_type": null, "bowing_at_this_x_eV": null, "end_members_gaps_in_this_structure_eV": {"Ga2O3": 4.18}, "mixing_energy_meV_per_atom": 37.9, "interaction_parameter_eV_per_shared_site": 1.616, "formation_energy_eV_per_atom": -1.992, "density_g_per_cm3": 5.93, "volume_Å3_per_atom": 10.85, "volume_above_vegards_law_percent": 0.3, "mean_nearest_neighbour_distances_Å": {"Ga–O": 1.95, "Sb–O": 2.16}}, "structure": {"cell": {"a": 12.377, "b": 3.059, "c": 5.926, "beta": 104.63}, "sites": [[{"Ga": 0.938, "Sb": 0.062}, "4i", 0.0931, 0, 0.2962], [{"Ga": 0.938, "Sb": 0.062}, "4i", 0.3421, 0, 0.1844], ["O", "4i", 0.1615, 0, 0.612], ["O", "4i", 0.174, 0, 0.0625], ["O", "4i", 0.4946, 0, 0.7567]], "relaxed_in": "r²SCAN", "starting_structure": "one between the relaxed Ga2O3 and Sb2O3, both begun in the structure of Ga2O3, which is a measured one from the Crystallography Open Database"}, "ground_state": {"method": "r²SCAN", "program": "dft", "energy_above_hull_meV_per_atom": 53}, "notes_on_the_results": {"notes": ["The valence top has only 10% of its weight at Γ. So the gap is neither direct nor indirect, and may be that of an impurity level within Ga2O3's gap.", "The bowing has no value, since the end members' structures differ too much. Taken as they stand, the gaps would give 32.32 eV.", "That figure is of the gap at Γ, which is 4.20 eV in Ga2O3 and 2.96 in Sb2O3.", "In the form that it relaxes to, Sb2O3 has a gap of 1.61 eV.", "Sb2O3 keeps this space group, but differs much from Ga2O3 in its atoms' places or its cell's shape, and the mixing energy and Vegard's law are taken from that form.", "By a learned potential, Sb2O3 would distort in this structure and gain 1 meV per atom. Its energy and volume leave that out, while the alloy's cell was free to distort, so the mixing energy may be too low, and the departure from Vegard's law may be the distortion's.", "Among measured and predicted phases the hull is of Ga2O3 (C2/m) and Ga4Sb2O9 (Pbam), and lies 15 meV per atom below those end members.", "The structure is the supercell's average, in Ga2O3's symmetry, and the atoms lie up to 0.44 Å from its sites. A learned potential took the relaxation's first steps, and DFT finished it."]}, "run_times": {"this_property": ["r²SCAN single point, 3 runs (10 atoms): from 6 s (96 k-points) to 21 s (96 k-points, spin-polarised) on 4 vCPUs, summing to 39 s.", "r²SCAN relaxation (10 atoms, 96 k-points, 6 steps): 25 s on 4 vCPUs (Intel Xeon).", "r²SCAN single point with band energies, 3 runs (10 atoms, 96 k-points): from 13 s (bands at 34 k-points) to 35 s (bands at 179 k-points) on 4 vCPUs (Intel Xeon), summing to 63 s.", "The learned potential PET-MAD, first guess at the structure, which DFT may not use (10 atoms): 22 s on 4 vCPUs (AMD EPYC).", "r²SCAN single point, 3 runs (10 atoms): from 9 s (60 k-points, spin-polarised) to 11 s (96 k-points) on 4 vCPUs (AMD EPYC), summing to 31 s.", "r²SCAN relaxation, 4 runs (10 atoms): from 8 s (60 k-points, 2 steps) to 33 s (60 k-points, 17 steps) on 4 vCPUs (AMD EPYC), summing to 62 s.", "r²SCAN relaxation, 4 runs: from 7 s (10 atoms, 288 k-points, 2 steps) to 3.1 min (120 atoms, 2×2×2 k-mesh, 15 steps) on 16 vCPUs (AMD EPYC), summing to 3.6 min.", "r²SCAN single point with band energies, 2 runs: 8 s (10 atoms, 64 k-points, bands at 148 k-points) and 72 s (120 atoms, 1 k-point, bands at 13 k-points) on 16 vCPUs (AMD EPYC).", "r²SCAN single point with band energies, 4 runs (10 atoms): from 6 s (12 k-points, bands at 9 k-points) to 17 s (64 k-points, bands at 105 k-points) on 4 vCPUs (AMD EPYC), summing to 40 s.", "The learned potential PET-MAD, relaxations of the shaken end members, with the choice of their supercell (120 atoms): 6.6 min on 4 vCPUs (AMD EPYC).", "HSE06 single point with band energies, 4 runs (10 atoms, bands at 9 k-points): from 15 s (72 k-points) to 24 s (96 k-points) on 16 vCPUs (AMD EPYC), summing to 74 s.", "icet and the learned potential PET-MAD, search for a special quasirandom structure, and its relaxation to start DFT from (120 atoms): 80 s on 4 vCPUs (Intel Xeon).", "r²SCAN+SOC single point with band energies, 2 runs (10 atoms, 12 k-points, bands at 9 k-points): 11 to 15 s each on 4 vCPUs (AMD EPYC).", "HSE06 single point with unfolded bands (120 atoms, 1 k-point, bands at 7 k-points): 60 min on 16 vCPUs (AMD EPYC).", "Together these used 19 vCPU-hours.", "Its runs, timed or not, include those on its pure end members."]}}